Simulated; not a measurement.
{"formula": "Mg4Ru5P2", "space_group": "Pbam", "property": "orbital make-up of the electronic states", "method": {"name": "r²SCAN, with Löwdin's projections of the states", "program": "our DFT code", "known_error": "In our tests on 61 crystals, our DFT code and VASP agreed within 0.05 eV on a centre and 1 point on a share nine times in ten, but another choice of orbitals often changes a share by 10 to 60% of itself, and typically moves a centre by 0.1 eV, or by 0.3 for an early metal's d and 0.7 for a metal's p."}, "notes": ["Our DFT code projects the states on free atoms' orbitals, made orthogonal by Löwdin's method, and our own script averages over energy, so counts and shares are approximate.", "A shell's centre is the mean energy of the middle 80% of its filled states, over all its element's atoms, and its marks are the means around their 10% and 90% points. Its count includes its share of the bonds, so a formally empty shell has one too.", "Energies are from the Fermi level, and states are counted down to −12 eV, or −17 for P 3p. A shell may have gaps between its marks, so its centre is a mean and needn't be a level. Weight in a distant band can pull a mark far out, and the centre too.", "Densities of states are of both spins, and are converged to about 5%, except beside narrow peaks and in dips. Those at the Fermi level are averaged over about 0.1 eV, so beside a steep edge they take in its tail.", "The rest of the states lies in shells that aren't named, such as most elements' outer s, or in no orbital, as between the atoms. Most metals' empty p shells aren't projected on, so their neighbours' counts and shares take in part of that weight."], "values": {"filled_shells": {"Ru 4d": {"electrons_per_atom": 7.7, "centre_eV": -2.17, "lower_mark_eV": -5.0, "upper_mark_eV": -0.6}, "P 3p": {"electrons_per_atom": 3.4, "centre_eV": -5.53, "lower_mark_eV": -7.0, "upper_mark_eV": -2.2}}, "states_at_the_fermi_level_per_eV_per_atom": 0.49, "mean_states_per_eV_per_atom_in_ranges_from_the_fermi_level": {"−1.5 to 0 eV": 0.98, "−0.3 to 0 eV": 0.64, "0 to 0.3 eV": 0.39, "0 to 1.5 eV": 0.31}, "shares_at_the_fermi_level_percent": {"Ru 4d": 76, "P 3p": 6, "the rest": 18}, "states_at_the_fermi_level_per_eV_per_atom_of_its_element": {"Ru 4d": 0.81, "P 3p": 0.17}}, "structure": {"cell": {"a": 8.893, "b": 11.937, "c": 3.086}, "sites": [["Mg", "4g", 0.0148, 0.3696, 0], ["Mg", "4g", 0.1446, 0.1538, 0], ["Ru", "2b", 0, 0, 0.5], ["Ru", "4h", 0.1584, 0.7828, 0.5], ["Ru", "4h", 0.1804, 0.513, 0.5], ["P", "4g", 0.1763, 0.9211, 0]], "relaxed_in": "r²SCAN", "starting_structure": "a calculated one from the Alexandria database"}, "ground_state": {"method": "r²SCAN", "program": "our DFT code", "energy_above_hull_meV_per_atom": 31, "magnetic_order": "none"}, "notes_on_the_results": {"notes": ["Within 1.5 eV of the Fermi level the density of states, per eV and atom and averaged over about 0.1 eV, is highest (1.32) at −1.25 eV. Within 1.5 eV of the Fermi level it is lowest (0.18) at +0.70 eV."]}, "run_times": {"this_property": ["Our DFT code, r²SCAN single point with density of states (22 atoms, 144 k-points, 1,008-point k-mesh for the density of states): 63 s on 16 vCPUs (AMD EPYC)."]}}